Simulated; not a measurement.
{"formula": "K2SeBr6", "space_group": "P4/mnc", "property": "point defect", "of": {"defect": "interstitial K"}, "method": {"name": "r²SCAN+rVV10 supercell at one k-point, searched from several starting structures in PBEsol, corrected for its size, and set against HSE06's band edges", "program": "VASP 6.6.1, with our DFT code for the band edges and the permittivity, and pydefect 0.10.1 for the correction"}, "notes": ["Charges from +1 to −1 were calculated, in a supercell of 54 atoms whose images lie 10.1 Å apart. There, at one mean-value k-point, away from Γ, VASP relaxed six defect structures with PBEsol, and then, with r²SCAN+rVV10, the best at each charge that the defect held. A relaxation stops, often at its first step in the second functional, once it is predicted to gain under 4 meV more in the first or 8 meV in the second, and that gain is counted. One that runs out of steps may have up to 50 meV left. The size correction (after Kumagai and Oba) uses a static permittivity of 7.9 to 10.6 by axis.", "Only its likeliest places were calculated, so a lower one may have been missed. Only the nearest neighbours are listed, so longer bonds may be left out.", "The remaining notes are on the crystal's structure and ground state.", "The gap of a halide in r²SCAN+rVV10 is typically 25 to 35% too narrow, by our tests."], "caution": "Some of these results are doubtful; see the notes after them.", "structure": {"cell": {"a": 7.163, "c": 10.763}, "sites": [["K", "4d", 0, 0.5, 0.25], ["Se", "2a", 0, 0, 0], ["Br", "4e", 0, 0, 0.2403], ["Br", "8h", 0.2053, 0.2957, 0]], "relaxed_in": "r²SCAN+rVV10", "starting_structure": "a calculated one from the Materials Cloud three-dimensional crystals database, as copied in the data set Massive Atomic Diversity"}, "values": {"stable_charges": null, "transition_levels": null, "formation_energy_with_fermi_level_at_valence_band_top_eV": null, "formation_energy_with_fermi_level_in_mid_gap_eV": null}, "ground_state": {"method": "r²SCAN+rVV10", "program": "our DFT code", "energy_above_hull_meV_per_atom": 0, "magnetic_order": "none"}, "notes_on_the_results": {"notes": ["The band edges are HSE06's, by our DFT code, 2.5 eV apart. Aligned by the mean electrostatic potential, HSE06's valence-band top lies 0.24 eV below r²SCAN+rVV10's, and its conduction-band bottom 0.23 eV above r²SCAN+rVV10's, whose gap is 2.01 eV with the supercell's settings. Unless it is said below, a deep level stays put while those edges move, so its depth changes by that edge's shift.", "The defect's levels aren't settled, since at a charge of 0 and −1 the whole cell rearranged. Started from the same rearrangement, the perfect supercell gains nothing that matters in PBEsol, so the rearrangement is the defect's own, and reaches too far for this cell.", "The study goes on without counting those runs of the defect, so none of the numbers below is settled. That leaves no calculated state at a charge of −1, though one there may be stable. It may lie far lower, so any formation energy below may be far too high, and any charge beyond those that were calculated is a guess. As the Fermi level rises through the gap, the defect's charge goes from +1 to 0. (+1/0) lies 1.69 eV above the valence-band top and 0.78 eV below the conduction-band bottom: its electron traps itself on and around one Se (one with 6 Br neighbours). That comes from the closed shell's own orbital, counted from the band edge, which avoids the self-interaction that spreads such a carrier. This level moves with that edge, so HSE06's shift is no part of its depth.", "At a charge of +1, it has 1 K at 3.06 Å and 8 Br at 3.16 to 3.51 Å, and one K atom has moved 1.5 Å away from it. At a charge of 0 the defect has the trapped electron. 40% of its orbital is on one Se, with 45% in all on two Br nearby. The Se's 6 bonds to Br, of 2.53 to 2.67 Å, change by between −0.02 and +0.37 Å.", "Formation energy, not settled: 1.13 eV with the Fermi level in mid-gap (−0.11 eV at the valence-band top and 1.58 eV at the conduction-band bottom), with a chemical potential, counted from the element at 0 K, of −3.66 eV for K, in equilibrium with elemental Se and solid KBr from the Materials Project. By these energies the crystal can't form from Br₂ at 1000 K and 1 bar (−1.08 eV for Br), so the growth that needs the least of that gas is taken, whether or not it is the best. Where the energy is below zero, the defect would form until it had moved the Fermi level.", "At a charge of 0 the defect can capture a hole from the valence-band top, which frees 1.69 eV. Its luminescence isn't settled, since its levels aren't, so these numbers are only for information. The atoms then move, by 6.9 amu^½ Å in mass-weighted distance, and give 0.86 eV to phonons, so the emission peaks at 0.83 eV. Of that relaxation, 0.16 eV is the correction for the cell's size, mostly for the ions' polarisation beyond it. The motion and its forces are only those within the cell. By the forces that set off that motion, the phonons' mean energy is 12 meV, and so the Huang–Rhys factor is 72. That makes the band 0.24 eV wide at half its height in the cold, and 0.50 eV at 300 K. The two states' parabolas cross 0.20 eV up, which is the classical barrier to capture without light. Any error in HSE06's gap passes into these energies.", "At a charge of 0 and −1 at least one starting structure didn't settle, or rearranged the whole cell, and is left out.", "These further numbers aren't settled. States at a charge of 0 and −1 aren't counted, since the whole cell rearranged. If they are counted, then by r²SCAN+rVV10's own states, at +1, 0 and −1, without the trapped one, (+1/0) lies 0.48 eV below the conduction-band bottom, and (0/−1) lies 0.10 eV below the conduction-band bottom.", "Another form of this crystal is 2 meV per atom lower, so this one may be unstable to a distortion that this supercell can't hold."], "on_the_method": {"known_error": "This sort of defect wasn't checked systematically, but donors' levels deeper than 0.1 eV were 0.4 eV from measured ones on average, and anion vacancies' 0.6 eV; formation energies were 0.5 eV off for Schottky and Frenkel pairs, nearly all in halides, and a like calculation of neutral oxygen vacancies was 0.8 eV off."}}, "run_times": {"this_property": ["Our DFT code, r²SCAN single point, 2 runs (18 atoms): 12 s (36 k-points) and 15 s (72 k-points) on 4 vCPUs (AMD EPYC).", "Our DFT code, r²SCAN single point with band energies (18 atoms, 36 k-points, bands at 30 k-points): 11 s on 16 vCPUs (AMD EPYC).", "Our DFT code, r²SCAN single point with band energies (18 atoms, 36 k-points, bands at 13 k-points): 17 s on 4 vCPUs (AMD EPYC).", "Our DFT code, HSE06 single point (18 atoms, 32 k-points): 50 s on 32 vCPUs (Intel Xeon).", "Our DFT code, r²SCAN single point with band energies (18 atoms, 32 k-points, bands at 4 k-points): 13 s on 4 vCPUs (Intel Xeon).", "Our DFT code, r²SCAN DFPT Γ-point phonons, permittivity and Born charges with their ground state (18 atoms, 36 k-points, further k-points of its own for the field's response): 88 s on 16 vCPUs (Intel Xeon).", "pydefect, finite-size charge corrections, 11 runs: 2 to 3 s each on 4 vCPUs (AMD EPYC), summing to 25 s.", "Its runs, timed or not, include those on the perfect crystal, and any on an element, but not those behind its hull of competing phases."]}}